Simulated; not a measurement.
{"formula": "Rb3CdNp2O9", "space_group": "P3m1", "property": "electric field gradients and quadrupole couplings", "method": {"name": "r²SCAN+U (U = 1 eV on Np)", "program": "dft", "known_error": "In our tests on 74 crystals, none a known magnet or with a U, 83 quadrupole couplings lay typically 10% from the measured ones, but small ones can be far off, and in four salts with nearly degenerate d orbitals Fe's Mössbauer splittings were mostly 1.6 to 3 times too large."}, "notes": ["The gradients are for atoms at rest. Vzz is the tensor's principal value of largest size. A coupling is the size of eQVzz/h, for the isotope's tabulated quadrupole moment Q (Stone, IAEA, INDC(NDS)-0833, 2021). A site's number counts its element's sites in the structure's order.", "Spin–orbit coupling is left out, which can move the gradients at and beside Np. In our tests it moved some heavy elements' by next to nothing, and Bi's in Bi₂Se₃ by over half.", "The gradients are those of the magnetic state, whose order, uneven filling of the orbitals or slight distortion can give a site a gradient or an asymmetry that the structure's symmetry forbids. Where it makes a site's atoms differ, the largest is given. An NQR line leaves out the hyperfine field of that order, which would split it.", "The remaining notes are on the crystal's structure and ground state.", "The ground state's moments on neptunium are the spins alone, without the orbital moments that spin–orbit coupling brings. The real moments on neptunium, and their order, may be quite different, or they may vanish.", "With spin–orbit coupling a gap in r²SCAN+U is usually too narrow, so it needn't be nearer the real one than the gap without.", "r²SCAN+U can choose the wrong magnetic order, or give one to a crystal that really has none.", "With a U, an order of the f orbitals can distort a crystal far more than it really does."], "caution": "The crystal's structure or ground state is in some doubt; see the notes after the results.", "structure": {"cell": {"a": 6.06, "c": 7.456}, "sites": [["Rb", "1a", 0, 0, 0], ["Rb", "1b", "1/3", "2/3", 0.3416], ["Rb", "1c", "2/3", "1/3", 0.6531], ["Cd", "1a", 0, 0, 0.4939], ["Np", "1b", "1/3", "2/3", 0.8332], ["Np", "1c", "2/3", "1/3", 0.1658], ["O", "3d", 0.1796, 0.8204, 0.6832], ["O", "3d", 0.4961, 0.5039, 0.9942], ["O", "3d", 0.8222, 0.1778, 0.3151]], "relaxed_in": "r²SCAN+U (U = 1 eV on Np)", "starting_structure": "a calculated one from the Alexandria database"}, "values": {"sites": {"Rb1": {"Vzz_1e21_V_per_m2": -0.79, "asymmetry": 0.0, "Vzz_axis": "along c", "isotope": "87Rb", "quadrupole_coupling_size_MHz": 2.54, "highest_NQR_line_MHz": 1.27}, "Rb2": {"Vzz_1e21_V_per_m2": 0.76, "asymmetry": 0.0, "Vzz_axis": "along c", "isotope": "87Rb", "quadrupole_coupling_size_MHz": 2.45, "highest_NQR_line_MHz": 1.22}, "Rb3": {"Vzz_1e21_V_per_m2": -0.013, "asymmetry": 0.04, "Vzz_axis": "along c", "isotope": "87Rb", "quadrupole_coupling_size_MHz": 0.043, "highest_NQR_line_MHz": 0.021}, "Cd": {"Vzz_1e21_V_per_m2": -0.34, "asymmetry": 0.07}, "Np1": {"Vzz_1e21_V_per_m2": null}, "Np2": {"Vzz_1e21_V_per_m2": null}, "O1": {"Vzz_1e21_V_per_m2": 5.32, "asymmetry": 0.02, "isotope": "17O", "quadrupole_coupling_size_MHz": 3.29, "highest_NQR_line_MHz": 0.988}, "O2": {"Vzz_1e21_V_per_m2": 5.76, "asymmetry": 0.01, "isotope": "17O", "quadrupole_coupling_size_MHz": 3.57, "highest_NQR_line_MHz": 1.07}, "O3": {"Vzz_1e21_V_per_m2": 4.7, "asymmetry": 0.04, "isotope": "17O", "quadrupole_coupling_size_MHz": 2.91, "highest_NQR_line_MHz": 0.873}}}, "ground_state": {"method": "r²SCAN+U", "program": "dft", "energy_above_hull_meV_per_atom": 54, "magnetic_order": "antiferromagnetic"}, "notes_on_the_results": {"notes": ["In 10²¹ V/m², Vzz comes out as +7.97 (asymmetry 0.00) at Np1 and +12.7 (asymmetry 0.00) at Np2. That isn't given as a value, since the f shell may be partly filled, and this calculation can't be relied on for which of its orbitals are filled.", "The remaining notes are on the crystal's structure and ground state.", "The crystal's structure is within 0.1 Å of space group P-3m1.", "The crystal's relaxation began in space group P-3m1 with 15 atoms in the primitive cell, and didn't keep that symmetry.", "The electrons with a U may settle in several states, and this is the lowest that a search found in this cell.", "The ground state's band edges weren't searched for again with spin–orbit coupling, so its gap with that may be too wide."]}, "run_times": {"this_property": ["r²SCAN+U single point with electric field gradients (30 atoms, 72 k-points, spin-polarised): 1.7 min on 16 vCPUs (Intel Xeon)."]}}